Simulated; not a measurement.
{"property": "core-level binding energies and their shifts (XPS)", "surface": "amorphous Al₂O₃ with 7.2 OH per nm²", "species": "MeSO3H (methanesulfonic acid), after a reaction on the surface. It is split into CH3O3S (bonded to the surface's Al) and H (bonded to the surface's O). Within the adsorbate 1 O–H bond opened. Within the slab 1 O–H bond opened and 1 O–H bond formed.", "structure_from": "r²SCAN+rVV10 in our DFT code relaxed it, after a search with a learned potential. That search was for the whole adsorbate and met this product on the way, so other products may lie lower, and the barrier to it wasn't calculated. In that functional it lies at -2.24 eV from the clean slab and the free adsorbate.", "series": ["Core levels of the products of the adsorption of MeSO3H on hydroxylated amorphous oxides, changing the oxide"], "slab": "The slab was cut from a glass that the learned potential PET-MAD-S 1.6 quenched from the melt, and that r²SCAN+rVV10 relaxed to zero stress. Its lower part is held, and carries three split water molecules. That potential placed the water, and annealed the slab, and r²SCAN+rVV10 then chose among several forms. Here its cell has 36 Al, 64 O, 18 H, C and S in all, on 1.11 nm², which makes 0.90 of the added species per nm². This is one patch of 1.1 nm² of one glass, whose sites differ from each other and from other patches'. The clean face is metastable, as a rearranged form of a slab of 111 atoms lies about 1.0 eV lower in r²SCAN+rVV10.", "definition": "A binding energy is the energy that takes one electron out of that atom's core shell, with the other electrons relaxed and the nuclei held, as in the main line of an X-ray photoelectron spectrum (XPS). It counts from the clean face's vacuum level, with the substrate's own lines held where they are on the clean face, as spectra are aligned in practice. A measured spectrum counts from the sample's Fermi level, and so lies several eV lower, so it's the distances between the lines here, the substrate's included, that compare with one. A shift is this line less the other, so that a positive one is a higher binding energy. Its initial-state part is the change in the depth of the shell's Kohn–Sham level without a hole, and its final-state part is the rest, which is negative where the hole is better screened. Satellites, multiplets and vibrations are left out.", "method": "Plane-wave PAW DFT in VASP 6.6.1, in r²SCAN, HSE06 and PBEsol, all on that one structure, with a cutoff of 450 eV, real-space projectors, Gaussian smearing of 0.05 eV, the Γ point, and the Coulomb kernel cut off across the vacuum. The PAW files are Al_GW, O, H, C and S_GW. Each energy is the difference of two self-consistent total energies, with and without the hole (ΔSCF). The hole is spherical and has no spin, and the rest of the core is frozen. The runs have no spin. The electron leaves the slab. Our own classical correction turns the thin slab, with a hole in every cell, into a thick solid with one hole. It treats the hole as a charge in a layered dielectric (after Komsa and Pasquarello, Phys. Rev. Lett. 110, 095505, 2013), whose permittivity is the slab's own answer to a field in r²SCAN. With a hole the bands' fillings are held, with few or no empty bands, so VASP's warnings of too few bands and of their order are expected. The energy is minimised until a step gains under 3 meV, or for at most 16 steps (twice, if those still gain over 30), in PBEsol from the ground state's orbitals, and then in each other functional from the last one's. That aims at the state which grows out of the ground state, though where the hole pulls an empty level down, electrons can drift into it. Charges are Bader's, from critic2, and count the hole's own. They're only a rough guide to a shift, since a hole makes its atom's basin swell, and the border between two atoms of one element moves easily. So a species' gain of Bader electrons overstates what the hole draws from the slab, most of all where its atom is bonded to the surface. A bond here is a distance within about 0.4 Å of the sum of two covalent radii.", "scale": "The calculation gives only differences, so each functional is made to match one measured line of each element, which no shift depends on: O 1s at 539.9 eV in H2O gas (as given by Ozaki et al., 2016); S 2p3/2 at 170.2 eV in H2S gas (as given by Jolly, 1980); C 1s at 290.84 eV in CH4 gas (as given by Wang and Chong, 2025); Al 2p3/2 at 72.7 eV from the Fermi level in aluminium (as given by Preobrajenski et al., 2021), with HSE06 made to match r²SCAN on AlCl3 gas instead. ", "known_errors": "Our lab check was on OH, water and small molecules on oxides, half of them on TiO₂. r²SCAN missed 14 measured shifts between two lines of one element in one sample by 0.30 eV on average, or 11% of their mean size (HSE06 by 0.31 eV and PBEsol by 0.29 eV), and by 1.1 at most, and had the right sign in 14 of the 14 of 0.2 eV or more. It missed 4 distances between lines of unlike elements by 0.34 eV on average, or 0.16% (HSE06 by 0.26 eV and PBEsol by 0.53 eV), and by 0.5 at most. That met our own marks. It had no case like this one, with such a species on this sort of substrate, so these values' errors may be larger. The scale of Al is set in a metallic crystal, and carries over to other materials less well. On such scales r²SCAN's binding energies of gases were off from measurements by -0.1 to +0.1 eV for Sn, -1.2 to -0.3 eV for Ti, -1.1 to -0.3 eV for Cr, +0.3 to +0.4 eV for Fe and +0.2 to +0.9 eV for Co (at most 0.3%), and no other element was tested. A distance between such a line and another element's has that error too, and shifts between like compounds should be surer. On the molecules by which we chose the PAW files, r²SCAN's shifts differed on average from those of all-electron PySCF, whose whole core relaxes, by 0.03 eV for O (2%; 8 molecules; 0.05 eV in the final-state part alone), 0.29 eV for S (6%; 6 molecules; 0.05 eV in the final-state part alone), 0.05 eV for C (1%; 10 molecules; 0.03 eV in the final-state part alone) and 0.15 eV for Al (6%; 6 molecules; 0.09 eV in the final-state part alone). In tests on a few insulators and semiconductors, a line moved by 0.03 eV on average and 0.16 at most with the holes twice as far apart, at the same coverage (21 holes, in PBEsol); by 0.03 eV on average and 0.10 at most with a thicker slab (9 holes, in PBEsol); by 0.01 eV on average and 0.08 at most with a finer k-mesh (15 holes, in PBEsol); by 0.03 eV on average and 0.13 at most with a cutoff of 600 eV and exact projectors (9 holes, in r²SCAN). Between our thin slabs of one compound, the distance of the substrate's own lines from each other varies by up to about 0.4 eV (0.7 in SrTiO₃). No shift of a surface species from a free molecule was checked against measurements, and such a one also has the error of the face's vacuum level. The lines are for this coverage, and include the field of the species in the other cells. In three PBEsol tests outside metals, a quarter of the coverage moved a line by 0.14 to 0.37 eV, or 14 to 27% of the species' change to the vacuum level. A line also depends on its structure: bonds 0.02 Å shorter moved one molecule's Hf 4f by 0.22 eV.", "substrate": {"about": "Its own lines are of a hole on one atom near the clean slab's middle, which is only 5 Å under its outermost atoms, moved by their initial-state shifts to the mean of that element's atoms there.", "binding_energy_eV": {"Al 2p3/2": {"r²SCAN": 79.2, "HSE06": 79.16, "PBEsol": 78.93}, "O 1s": {"r²SCAN": 536.03, "HSE06": 535.99, "PBEsol": 536.04}}, "standard_deviation_of_those_atoms'_levels_in_r²SCAN_eV": {"Al": 0.38, "O": 0.44}, "electronic_permittivity_in_the_slab's_middle_in_r²SCAN": 2.8, "change_of_the_vacuum_level_from_the_clean_face's_in_r²SCAN_eV": -0.6}, "lines": [{"line": "O 1s", "atom": "O1", "which_is": "O in CH3O3S, bonded to S, and to Al of the surface", "atoms_like_it_with_itself": 1, "bond_lengths_ang": {"S": [1.49], "surface Al": [1.89]}, "height_over_the_clean_face's_outermost_heavy_atom_ang": 0.0, "binding_energy_eV": {"r²SCAN": 537.75, "HSE06": 537.75, "PBEsol": 537.74}, "shifts": [{"from": "the substrate's own line", "eV": {"r²SCAN": 1.72, "HSE06": 1.76, "PBEsol": 1.7}, "initial-state_part_in_r²SCAN_eV": 1.22, "final-state_part_in_r²SCAN_eV": 0.5}, {"from": "free MeSO3H's O bonded to S", "eV": {"r²SCAN": -0.69, "HSE06": -0.69, "PBEsol": -0.78}, "initial-state_part_in_r²SCAN_eV": 0.42, "final-state_part_in_r²SCAN_eV": -1.11}], "in_r²SCAN": {"bader_charge_without_and_with_the_hole_e": [-1.44, -0.81], "species'_gain_of_bader_electrons_with_the_hole": 0.11, "correction_for_the_hole's_images_already_included_eV": 3.07}}, {"line": "S 2p3/2", "atom": "S2", "which_is": "S in CH3O3S, bonded to 3 O and C", "atoms_like_it_with_itself": 1, "bond_lengths_ang": {"O": [1.45, 1.47, 1.49], "C": [1.76]}, "height_over_the_clean_face's_outermost_heavy_atom_ang": 1.0, "binding_energy_eV": {"r²SCAN": 173.98, "HSE06": 174.18, "PBEsol": 173.6}, "shifts": [{"from": "free MeSO3H's S bonded to 3 O and C", "eV": {"r²SCAN": -0.88, "HSE06": -0.9, "PBEsol": -0.95}, "initial-state_part_in_r²SCAN_eV": 0.16, "final-state_part_in_r²SCAN_eV": -1.04}], "in_r²SCAN": {"bader_charge_without_and_with_the_hole_e": [3.23, 2.42], "species'_gain_of_bader_electrons_with_the_hole": 0.1, "correction_for_the_hole's_images_already_included_eV": 3.16}}, {"line": "C 1s", "atom": "C3", "which_is": "C in CH3O3S, bonded to 3 H and S", "atoms_like_it_with_itself": 1, "bond_lengths_ang": {"H": [1.09, 1.09, 1.09], "S": [1.76]}, "height_over_the_clean_face's_outermost_heavy_atom_ang": 2.4, "binding_energy_eV": {"r²SCAN": 291.39, "HSE06": 291.47, "PBEsol": 291.31}, "shifts": [{"from": "free MeSO3H's C bonded to 3 H and S", "eV": {"r²SCAN": -0.74, "HSE06": -0.74, "PBEsol": -0.79}, "initial-state_part_in_r²SCAN_eV": 0.02, "final-state_part_in_r²SCAN_eV": -0.76}], "in_r²SCAN": {"bader_charge_without_and_with_the_hole_e": [-0.15, -1.17], "species'_gain_of_bader_electrons_with_the_hole": 0.08, "correction_for_the_hole's_images_already_included_eV": 3.31}}, {"line": "O 1s", "atom": "O4", "which_is": "O in CH3O3S, bonded to S", "atoms_like_it_with_itself": 2, "bond_lengths_ang": {"S": [1.45]}, "hydrogen_bonds": ["accepted from O, 1.78 Å from the H"], "height_over_the_clean_face's_outermost_heavy_atom_ang": 0.5, "binding_energy_eV": {"r²SCAN": 537.4, "HSE06": 537.4, "PBEsol": 537.41}, "shifts": [{"from": "the substrate's own line", "eV": {"r²SCAN": 1.37, "HSE06": 1.41, "PBEsol": 1.37}, "initial-state_part_in_r²SCAN_eV": 0.82, "final-state_part_in_r²SCAN_eV": 0.55}, {"from": "free MeSO3H's O bonded to S", "eV": {"r²SCAN": -1.04, "HSE06": -1.05, "PBEsol": -1.11}, "initial-state_part_in_r²SCAN_eV": 0.03, "final-state_part_in_r²SCAN_eV": -1.07}], "in_r²SCAN": {"bader_charge_without_and_with_the_hole_e": [-1.35, -0.75], "species'_gain_of_bader_electrons_with_the_hole": 0.1, "range_of_the_like_atoms'_initial-state_shifts_from_this_one_eV": [0.0, 0.19], "correction_for_the_hole's_images_already_included_eV": 3.13}}, {"line": "Al 2p3/2", "atom": "Al5", "which_is": "surface Al bonded to 4 O, and to O of the species", "atoms_like_it_with_itself": 1, "bond_lengths_ang": {"O": [1.81, 1.87, 1.9, 1.96], "species O": [1.89]}, "height_over_the_clean_face's_outermost_heavy_atom_ang": -1.8, "binding_energy_eV": {"r²SCAN": 79.75, "HSE06": 79.72, "PBEsol": 79.46}, "shifts": [{"from": "the substrate's own line", "eV": {"r²SCAN": 0.55, "HSE06": 0.56, "PBEsol": 0.53}, "initial-state_part_in_r²SCAN_eV": 0.38, "final-state_part_in_r²SCAN_eV": 0.17}], "in_r²SCAN": {"bader_charge_without_and_with_the_hole_e": [2.53, 2.98], "correction_for_the_hole's_images_already_included_eV": 2.79}}, {"line": "O 1s", "atom": "O6", "which_is": "surface O bonded to 2 H and Al", "atoms_like_it_with_itself": 1, "bond_lengths_ang": {"H": [0.96, 1.02], "Al": [1.9]}, "hydrogen_bonds": ["donated to O, 1.56 Å from the H"], "height_over_the_clean_face's_outermost_heavy_atom_ang": -0.1, "binding_energy_eV": {"r²SCAN": 539.97, "HSE06": 539.98, "PBEsol": 539.81}, "shifts": [{"from": "the substrate's own line", "eV": {"r²SCAN": 3.94, "HSE06": 3.99, "PBEsol": 3.77}, "initial-state_part_in_r²SCAN_eV": 2.57, "final-state_part_in_r²SCAN_eV": 1.37}], "in_r²SCAN": {"bader_charge_without_and_with_the_hole_e": [-1.35, null], "correction_for_the_hole's_images_already_included_eV": 2.99}}, {"line": "O 1s", "atom": "O7", "which_is": "surface O bonded to H and 2 Al", "atoms_like_it_with_itself": 1, "bond_lengths_ang": {"H": [1.02], "Al": [1.8, 1.81]}, "hydrogen_bonds": ["donated to O, 1.58 Å from the H"], "height_over_the_clean_face's_outermost_heavy_atom_ang": -2.5, "binding_energy_eV": {"r²SCAN": 538.11, "HSE06": 538.1, "PBEsol": 538.02}, "shifts": [{"from": "the substrate's own line", "eV": {"r²SCAN": 2.08, "HSE06": 2.11, "PBEsol": 1.97}, "initial-state_part_in_r²SCAN_eV": 1.52, "final-state_part_in_r²SCAN_eV": 0.56}], "in_r²SCAN": {"bader_charge_without_and_with_the_hole_e": [-1.57, -0.91], "correction_for_the_hole's_images_already_included_eV": 2.68}}, {"line": "O 1s", "atom": "O8", "which_is": "surface O bonded to 3 Al", "atoms_like_it_with_itself": 1, "bond_lengths_ang": {"Al": [1.81, 1.83, 1.9]}, "hydrogen_bonds": ["accepted from O, 1.58 Å from the H"], "height_over_the_clean_face's_outermost_heavy_atom_ang": -2.9, "binding_energy_eV": {"r²SCAN": 536.27, "HSE06": 536.23, "PBEsol": 536.33}, "shifts": [{"from": "the substrate's own line", "eV": {"r²SCAN": 0.24, "HSE06": 0.24, "PBEsol": 0.29}, "initial-state_part_in_r²SCAN_eV": 0.16, "final-state_part_in_r²SCAN_eV": 0.08}], "in_r²SCAN": {"bader_charge_without_and_with_the_hole_e": [-1.63, -0.94], "correction_for_the_hole's_images_already_included_eV": 2.68}}], "agreement_of_the_functionals": {"shifts_whose_sign_they_agree_on": 10, "shifts_whose_sign_they_disagree_on": 0, "their_mean_span": "0.08 eV, or 6% of the shifts' mean size"}, "clean_face's_top_atoms'_binding_energies_in_r²SCAN_eV": ["O bonded to H and 2 Al, 1.3 Å deep: 537.32", "O bonded to H and 2 Al, 2.4 Å deep: 537.54", "Al bonded to 5 O, 1.4 Å deep: 79.40", "Al bonded to 5 O, 3.2 Å deep: 79.84", "O bonded to H and Al, 0.0 Å deep: 536.31", "O bonded to H and Al, 0.5 Å deep: 537.19", "O bonded to H and 3 Al, 2.9 Å deep: 537.35", "Al bonded to 6 O, 2.8 Å deep: 79.67", "O bonded to 3 Al, 2.8 Å deep: 535.97", "O bonded to 3 Al, 2.8 Å deep: 536.76", "Al bonded to 4 O, 3.0 Å deep: 79.31", "O bonded to 2 Al, 2.5 Å deep: 535.84"], "structure": {"about": "In Å, with z along the outward normal. The atoms with lines are numbered, and the rest of the species and the slab's nearest atoms follow.", "cell_ang": [[10.363, 0.0, 0.0], [-0.074, 10.699, 0.0], [0.0, 0.0, 25.0]], "atoms": ["O1 0.00 0.00 0.00", "S2 0.01 -1.14 0.96", "C3 -0.74 -0.45 2.39", "O4 -0.80 -2.26 0.53", "Al5 0.59 0.08 -1.79", "O6 3.04 -2.87 -0.05", "O7 5.96 -1.84 -2.51", "O8 3.54 -2.67 -2.91", "O 1.38 -1.50 1.36", "H -0.76 -1.22 3.16", "H -1.76 -0.15 2.13", "H -0.16 0.41 2.71", "H 3.82 -2.32 -0.13", "H 5.00 -2.20 -2.52", "H 2.40 -2.36 0.55", "H -0.02 -3.53 -0.45", "Al 5.65 -0.14 -3.00", "Al 3.78 -4.33 -3.59", "Al 6.92 -3.01 -3.51", "O 1.66 -1.37 -1.90", "Al 2.67 -1.15 -3.46", "O 1.96 1.26 -1.34", "Al 2.13 -3.06 -1.71", "O -0.96 -0.85 -2.38", "O -0.49 1.60 -2.41", "O 1.67 0.41 -3.78", "O 2.47 -4.75 -2.34", "H 1.69 2.10 -0.90", "O 3.95 -0.05 -2.72", "O 5.68 -4.10 -3.98", "Al -1.80 0.58 -2.97", "O 0.66 -3.96 -1.01", "O 2.76 -4.24 -5.09", "O 7.90 -1.97 -4.50", "O 5.87 0.10 -4.73", "Al 2.97 1.49 -2.85"]}, "run_times": ["the ground state of a slab in VASP, in PBEsol and then r²SCAN and then HSE06, with its answer to a field (120 atoms): 1,214 s on 16 vCPUs (AMD EPYC).", "a core hole of a slab in VASP, in PBEsol and then r²SCAN and then HSE06, 8 runs (120 atoms): 358 to 524 s each on 16 vCPUs (AMD EPYC, Intel Xeon)."]}